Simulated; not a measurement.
{"formula": "SrO2", "space_group": "C2/c", "property": "lattice thermal conductivity", "of": {"temperature_K": 600}, "method": {"name": "the phonons' Boltzmann equation with three-phonon, four-phonon and isotope scattering, and wave-like tunnelling between branches, on forces from r²SCAN", "program": "The DFT code, phono3py 4.13 and FourPhonon 1.3, with our own scripts for the force constants", "known_error": "In our tests near 300 K, some in PBEsol, crystals that were too anharmonic for this method or had imaginary modes came out at 0.3 to 4 times the measured value."}, "notes": ["Wavevectors q are in the reciprocal axes of the conventional cell.", "The remaining notes are on the crystal's structure and ground state.", "The gap in r²SCAN is typically 20 to 30% too narrow, by our tests."], "caution": "Some of these results are doubtful; see the notes after them.", "structure": {"cell": {"a": 7.45, "b": 3.738, "c": 7.242, "beta": 119.56}, "sites": [["Sr", "4e", 0, 0.1773, 0.25], ["O", "8f", 0.171, 0.3242, 0.0245]], "relaxed_in": "r²SCAN", "starting_structure": "a calculated one from the Open Quantum Materials Database"}, "values": {"conductivity_W_per_m_K": null}, "ground_state": {"method": "r²SCAN", "program": "dft", "energy_above_hull_meV_per_atom": 0, "magnetic_order": "none"}, "notes_on_the_results": {"notes": ["The conductivity isn't settled, since in displacements as large as thermal motion's at 600 K the cubic forces are 33.6% of the harmonic ones, and we trust force constants of the lattice at rest only up to 30%. The fitted force constants give no imaginary phonon.", "Its phonons' widths are on average 10.4% of their frequencies, where we trust this perturbation theory only up to 8%. Without four-phonon scattering, whose calculated rates are unsure once they are so high, the mean width would be 3.6%. The solution itself came to 2.54 W/(m K), as a mean over directions. That and the figures below may be far off, and count as no values. In our tests, crystals that were too anharmonic mostly came out at 0.4 to 0.9 times their measured conductivities, but CuI at 4 times. The force constants were fitted to the forces in 244 randomly displaced supercells, with Born charges found by perturbation theory with r²SCAN.", "By direction, the solution came to 2.49 W/(m K) along a, 2.47 along b and 2.57 along c, and its principal values are 2.47, 2.47 and 2.67. The lowest lies along b.", "The heat capacity is 2.67 MJ/(m³ K). In displacements as large as classical thermal motion's, the cubic forces are 34% of the harmonic ones. The strongest bonds set that figure, which says little of a loosely held atom. Over all the modes, most of which carry little heat, the phonons' widths are on average 10.4% of their frequencies, and would be 3.6% without four-phonon scattering. Four-phonon collisions make 34% of the scattering of those that carry the heat.", "Half of the heat is carried by phonons below 76 cm⁻¹, and nine tenths below 188, in a spectrum that reaches 881 and whose widest gap runs from 406 to 874. Half is carried by free paths of over 4.9 nm, in modes that hold 2.3% of the heat capacity. Half is carried by phonons that are faster than 2.8 km/s, and half by those that live longer than 1.7 ps. These medians follow whichever modes still carry the heat, so more scattering can raise them.", "By frequency, in steps of 25 cm⁻¹ from zero, the shares of the heat are 6, 27, 16, 12, 11, 9, 6, 5 and 3%, with 5% above 225. By branch, counted from the lowest at each wavevector, the first 6 carry 17, 29, 24, 8, 7 and 4%, and the other 12 together 11%.", "These are the 8 modes with the largest shares of the heat on this mesh of 1,890 wavevectors, each with its number of equivalent wavevectors, its frequency, speed and lifetime, and their joint share: branch 3 at q = (0, 0, 1/9), ×2, 33 cm⁻¹, 5.5 km/s, 25 ps, 3.0%; branch 2 at q = (0, 1/15, 1/9), ×4, 25 cm⁻¹, 3.0 km/s, 39 ps, 2.5%; branch 3 at q = (0, 1/15, 0), ×2, 30 cm⁻¹, 5.0 km/s, 15 ps, 1.6%; branch 1 at q = (1/7, 1/15, 0), ×4, 28 cm⁻¹, 3.1 km/s, 20 ps, 1.4%; branch 3 at q = (1/7, 0, 0), ×2, 39 cm⁻¹, 5.3 km/s, 9.9 ps, 1.2%; branch 2 at q = (1/7, 0, −1/9), ×2, 18 cm⁻¹, 2.8 km/s, 32 ps, 1.2%; branch 3 at q = (1/7, 1/15, −1/9), ×4, 48 cm⁻¹, 5.3 km/s, 5.4 ps, 1.1%; branch 3 at q = (0, 1/15, 1/9), ×4, 45 cm⁻¹, 5.3 km/s, 4.9 ps, 1.0%. The modes nearest Γ also stand for the longer waves that the mesh misses, so their shares, and those of the lowest frequencies, depend on the mesh. The four-phonon rates are sampled at random, so the lifetime and share of a mode that is scattered mostly that way can be far off.", "It would be 53% higher without four-phonon scattering, the same with one isotope of each element, and 1% lower by relaxation times, which treat every collision as resisting the flow. Tunnelling between modes gives 16% of it, or 0.40 W/(m K), which is left out of the shares of the heat above. Our own correction for the longest sound waves, which phono3py's mesh samples poorly, gives 7% of the conductivity. In grains of 100 nm, whose walls scatter every phonon, it is 2.23 W/(m K), or 88% as much. That includes 0.40 W/(m K) of tunnelling, which was calculated again with the walls' scattering added to the modes' widths. Of the heat in those grains, tunnelling aside, half is carried below 88 cm⁻¹ and nine tenths below 196, and the lowest three branches carry 65%. With tunnelling, the conductivity within such a grain is 2.26 W/(m K) along a, 2.20 along b and 2.16 along c. Tunnelling isn't calculated again for the mean values without four-phonon scattering and with one isotope of each element, but is held at 0.40 W/(m K).", "By the fitted force constants, the lowest optical mode at Γ is 111 cm⁻¹, moving the atoms mostly along b, with 96% of its kinetic energy on Sr; and the lowest mode of the waves that double the cell, at q = (0, 0, 1/2), is 57 cm⁻¹, with 79% of its kinetic energy on Sr and 21% on O. A mode can be low because its atoms are heavy, so these shares needn't show which atom is held most loosely.", "At 600 K its phonons are strongly damped. Heat then also shifts their frequencies, which is left out, and can change the value by a third or more.", "A separate calculation of its harmonic spectrum, by frozen waves, found no imaginary mode at its own wavevectors."]}, "run_times": {"this_property": ["Drawing of randomly displaced supercells: 2 s on 4 vCPUs (AMD EPYC).", "r²SCAN single point, 248 runs: from 5 s (18 atoms, 2×2×2 k-mesh) to 20 s (30 atoms, 18 k-points) on 4 vCPUs (AMD EPYC), summing to 39 min.", "r²SCAN DFPT permittivity and Born charges with their ground state (6 atoms, 108 k-points, further k-points of its own for the field's response): 8 s on 16 vCPUs (AMD EPYC).", "phono3py and FourPhonon, phonon Boltzmann transport with three-phonon scattering and randomly sampled four-phonon processes, after a fit of force constants to given forces (6 atoms, 1,890 three-phonon q-points): 4.2 min on 16 vCPUs (Intel Xeon).", "Together these used 3.8 vCPU-hours."]}}